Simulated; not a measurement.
{"formula": "TlBi2ScO6", "space_group": "R3", "property": "band gap", "method": {"name": "HSE06, without phonons or spin–orbit coupling, but for the values that name the coupling", "program": "dft", "known_error": "In our tests on 150 semiconductors to which it gave 1 to 4 eV, HSE06 missed the measured gap by 0.3 eV on average, and was up to about 1 eV too narrow in ionic ones."}, "notes": ["HSE06's band edges were sought on its k-mesh, at points where the ground state's bands lie at or near their edges, and where its own levels pointed to a narrower gap. So a place that symmetry doesn't fix is usually taken from those bands, and is only rough.", "The change that spin–orbit coupling makes to the gap is from HSE06 made self-consistent with it.", "In our tests on 16 gaps under 4 eV, HSE06 with the coupling was 0.2 eV narrower than measured on average, and it can be 1 eV narrower in an ionic crystal.", "Coordinates of k are in the reciprocal axes of the conventional cell."], "values": {"band_gap_eV": 3.62, "gap_type": "indirect", "valence_top_at": "zone-boundary point k = (0, 0, 1.5)", "conduction_bottom_at": "zone-boundary point k = (0, 0.5, 1)", "least_direct_gap_eV": 3.83, "least_direct_gap_at": "near k = (0.34, −0.28, 1.01)", "band_gap_with_spin_orbit_eV": 3.49, "least_direct_gap_with_spin_orbit_eV": 3.65}, "structure": {"cell": {"a": 5.89, "c": 14.664}, "sites": [["Tl", "3a", 0, 0, 0], ["Bi", "3a", 0, 0, 0.2191], ["Bi", "3a", 0, 0, 0.7231], ["Sc", "3a", 0, 0, 0.5073], ["O", "9b", 0.0212, 0.4202, 0.783], ["O", "9b", 0.043, 0.7589, 0.6131]], "relaxed_in": "r²SCAN", "starting_structure": "a calculated one from the Alexandria database"}, "ground_state": {"method": "r²SCAN", "program": "dft", "energy_above_hull_meV_per_atom": 42, "band_gap_eV": 2.78, "band_gap_with_spin_orbit_eV": 2.69, "magnetic_order": "none"}, "run_times": {"this_property": ["HSE06 single point with band energies, 2 runs (10 atoms): 11 s (4×4×4 k-mesh, bands at 1 k-point) and 11 s (3×3×3 k-mesh, bands at 3 k-points) on 16 vCPUs.", "HSE06+SOC single point with band energies (10 atoms, 3×3×3 k-mesh, bands at 3 k-points): 2.3 min on 16 vCPUs (Intel Xeon).", "Together these used 43 vCPU-minutes."]}}